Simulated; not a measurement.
{"formula": "FeMoCl6", "space_group": "P-31c", "property": "magnetic ordering temperature, exchange couplings and magnons", "method": {"name": "r²SCAN+U+rVV10 (U = 2.5 eV on Fe and 2.7 eV on Mo) fit to collinear orders' energies, with a classical Monte Carlo", "program": "The DFT code and UppASD 6.0.2", "known_error": "On oxides and fluorides with a U it was mostly too low, and came within a quarter of the measured ordering temperature for 7 of 9 in our first test but only 1 of 11 in a second, where it gave 0.1 to 2 times the measured one, and it was far too high for a ferromagnetic iodide."}, "notes": ["These values belong to the calculated collinear order, which may well not be the real one, and another order would have others.", "The couplings are from the energies of collinear orders, with the relaxed crystal held. 12 runs were made, in cells of up to 32 atoms. The k-meshes have 16 to 32 points.", "The Curie–Weiss temperature is much rougher than an ordering temperature, and can have the wrong sign where couplings compete.", "A coupling's neighbours are the number of such pairs that an atom of its first site has, on average.", "With a U the couplings and magnons may still be too strong. Classical spins order too low, which can hide that in the temperature.", "The remaining notes are on the crystal's structure and ground state.", "r²SCAN+U+rVV10 can choose the wrong magnetic order, or give one to a crystal that really has none."], "caution": "Some of these results are doubtful; see the notes after them.", "structure": {"cell": {"a": 6.159, "c": 11.587}, "sites": [["Fe", "2a", 0, 0, 0.25], ["Mo", "2c", "1/3", "2/3", 0.25], ["Cl", "12i", 0.0123, 0.3251, 0.1314]], "relaxed_in": "r²SCAN+U+rVV10 (U = 2.5 eV on Fe and 2.7 eV on Mo)", "starting_structure": "a calculated one from the Open Quantum Materials Database"}, "values": {"neel_temperature_K": 60, "mean_field_temperature_K": 156, "curie_weiss_temperature_K": -153, "model_keeps_the_order": true, "magnon_bandwidth_meV": 26, "mean_spins_with_what_they_induce_μB": {"Fe": 5.0, "Mo": 3.0}, "chief_couplings": [{"pair": "Fe–Mo", "distance_Å": 3.56, "neighbours": 3, "spins": "opposed", "J_meV": -13.4}, {"pair": "Fe–Mo", "distance_Å": 6.8, "neighbours": 6, "spins": "parallel", "J_meV": -0.27}, {"pair": "Fe–Mo", "distance_Å": 7.11, "neighbours": 3, "spins": "opposed", "J_meV": -0.31}, {"pair": "Fe–Fe", "distance_Å": 5.79, "neighbours": 2, "spins": "opposed", "J_meV": -0.5}, {"pair": "Mo–Mo", "distance_Å": 6.16, "neighbours": 6, "spins": "parallel", "J_meV": -0.29}, {"pair": "Mo–Mo", "distance_Å": 6.8, "neighbours": 6, "spins": "opposed", "J_meV": -0.4}]}, "ground_state": {"method": "r²SCAN+U+rVV10", "program": "dft", "energy_above_hull_meV_per_atom": 0, "magnetic_order": "antiferromagnetic", "kind_of_order_is_decided_in_this_method": false}, "notes_on_the_results": {"notes": ["They are fitted to E = −Σ J e·e over pairs of unit vectors, so a positive J favours parallel spins. There are 7 couplings, out to 7.1 Å, which take in those of longer bonds. Of the couplings, 1 is too small to tell from none, and taken as none. The fit misses the energies by 0.35 meV per spin, where those energies span 43 meV per spin.", "All of one atom's couplings add up to: Fe +40.4, Mo +40.0 meV. In such a sum each counts as positive where it favours this order. In the model, parallel spins lie 43 meV per spin above this order, with the structure held.", "In the model this order is stable against every small turn, so no spiral, canting or other order lies lower.", "In one direction its order has next to no stiffness, since its layers or chains are hardly coupled or since couplings cancel, and a lone layer or chain of such spins never quite orders. So the Monte Carlo's figure is only an estimate: the temperature at which the order spreads across the finite sample that was simulated, or across one of its layers. Whether and where the real crystal orders would depend on its anisotropy and on quantum fluctuations, which are left out.", "The magnons are from linear spin-wave theory without anisotropy, and a softer mode lies below the long waves, so no speed is given for them.", "With the same couplings, quantum spins that all had one S would have mean-field and Curie–Weiss temperatures (S + 1)/S times as large as these classical ones. But the model's moments differ in size, and if the real spins do too, no such factor holds.", "The remaining notes are on the crystal's structure and ground state.", "The magnetic order is undecided, since the lowest states are too close to rank with confidence.", "The gap depends on the order: in r²SCAN+U+rVV10 and on the same k-points, another state, with a net moment of 2.0 μB per formula unit, has a gap that is 0.12 eV narrower.", "The gap in r²SCAN+U+rVV10 may be too narrow, but a U on Mo or W can also open a gap in a crystal that is really a metal."]}, "run_times": {"this_property": ["r²SCAN+U+rVV10 single point, 4 runs (16 atoms, 32 k-points, spin-polarised): 33 to 41 s each on 4 vCPUs (Intel Xeon), summing to 2.5 min.", "r²SCAN+U+rVV10 single point, 8 runs (32 atoms, 16 k-points, spin-polarised): 19 to 43 s each on 16 vCPUs (Intel Xeon), summing to 3.7 min.", "UppASD, classical Heisenberg Monte Carlo temperature scan with the model's ground state and spin waves (4 spins and 38 couplings per cell, supercells of some thousands of spins): 27 s on 16 vCPUs (Intel Xeon).", "Together these used 76 vCPU-minutes."]}}